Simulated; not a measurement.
{"formula": "C13H14OS", "space_group": "P-1", "property": "relaxed structure and formation energy", "method": {"name": "r²SCAN+rVV10", "program": "dft", "known_error": "On molecular and organic crystals with hydrogen in our tests, none with a Hubbard U, it put 14 formation energies 0.1 eV per atom below their measured enthalpies, and made volumes 5% too small, on average. Its competing phases and elements may have used any of our builds. Put on one zero, their energies agreed within 0.13 meV per atom in nine of ten, but about one magnetic run in fifty ended in another state."}, "notes": ["The hull is built from a list of measured and predicted phases of these elements, in the same method. Most of those were relaxed by a learned potential and then loosely by DFT, which in a few left the potential's cell as it was.", "The formation energy leaves out zero-point energy, which matters with so much hydrogen.", "The cohesive energy is relative to free atoms, and not to free molecules.", "An organic compound can lie far above the hull and still keep, since its bonds change only over high barriers.", "The groups are judged by their atoms' distances, and leave out bonds to metals.", "A label such as C1 counts that element's sites, in the structure's order.", "The formation energy is relative to graphite, H₂ molecules, O₂ molecules and orthorhombic S₈.", "Our list of phases has no other structure of this formula, so none was compared.", "In a crystal of molecules, the gap in r²SCAN+rVV10 was typically 35 to 45% narrower than by G₀W₀ in our tests."], "values": {"formation_energy_eV_per_atom": -0.104, "energy_above_hull_meV_per_atom": 139, "cohesive_energy_eV_per_atom": 4.89, "band_gap_eV": 2.25, "gap_is_direct": false, "least_direct_gap_eV": 2.32, "density_g_per_cm3": 1.37, "volume_Å3_per_atom": 9.12, "magnetic_order": "none", "covalent_groups_of_non_metals_per_formula_unit": {"C13H14OS": 1}, "dimensions_of_bonding": 0, "is_polar": false, "nearest_neighbours_Å": {"C–H": 1.08, "C–C": 1.35, "C–O": 1.36, "C–S": 1.65}, "neighbours": {"C1": "3 H at 1.09 Å and 1 C at 1.52 Å", "C2, C3 and C4": "2 H at 1.09 to 1.10 Å (106° apart) and 2 C at 1.48 to 1.52 Å (C–C–C 112 to 114°)", "C5, C7, C9, C12 and C13": "1 H at 1.08 Å and 2 C at 1.35 to 1.42 Å (C–C–C 120°)", "C6": "2 C at 1.35 and 1.48 Å and 1 O at 1.37 Å", "C8 and C10": "3 C at 1.40 to 1.44 Å", "C11": "1 O at 1.36 Å, 1 C at 1.44 Å (O–C–C 117°) and 1 S at 1.65 Å", "H1, H2, H3, H4, H5, H6, H7, H8, H9, H10, H11, H12, H13 and H14": "1 C at 1.08 to 1.10 Å", "O": "2 C at 1.36 and 1.37 Å (124° apart)", "S": "1 C at 1.65 Å"}, "lowest_mixture_of_other_formulas": [{"formula": "CH4", "space_group": "I-43m", "share_of_atoms": 0.517, "formation_energy_eV_per_atom": -0.258, "structure_is_from": "the Materials Project"}, {"formula": "C", "share_of_atoms": 0.345}, {"formula": "H2O", "space_group": "R-3", "share_of_atoms": 0.103, "formation_energy_eV_per_atom": -1.067, "structure_is_from": "the Materials Project"}, {"formula": "S", "share_of_atoms": 0.035}], "energy_above_that_mixture_meV_per_atom": 139}, "structure": {"cell": {"a": 7.49, "b": 8.437, "c": 9.747, "alpha": 81.83, "beta": 75.76, "gamma": 62.47}, "sites": [["C", "2i", 0.0373, 0.2527, 0.4122], ["C", "2i", 0.0585, 0.6674, 0.4422], ["C", "2i", 0.1071, 0.7961, 0.3319], ["C", "2i", 0.194, 0.7196, 0.1845], ["C", "2i", 0.2076, 0.0109, 0.0895], ["C", "2i", 0.2341, 0.8452, 0.0729], ["C", "2i", 0.2334, 0.2857, 0.9835], ["C", "2i", 0.2568, 0.1131, 0.9701], ["C", "2i", 0.2804, 0.3822, 0.8658], ["C", "2i", 0.331, 0.0385, 0.8343], ["C", "2i", 0.3549, 0.8613, 0.8205], ["C", "2i", 0.3531, 0.3085, 0.7315], ["C", "2i", 0.3784, 0.139, 0.7158], ["H", "2i", 0.0335, 0.0785, 0.6691], ["H", "2i", 0.0465, 0.3689, 0.5912], ["H", "2i", 0.0765, 0.3447, 0.3348], ["H", "2i", 0.0691, 0.7784, 0.6249], ["H", "2i", 0.0875, 0.6808, 0.155], ["H", "2i", 0.1792, 0.1294, 0.4154], ["H", "2i", 0.1507, 0.0656, 0.1938], ["H", "2i", 0.1993, 0.543, 0.446], ["H", "2i", 0.1774, 0.3416, 0.0879], ["H", "2i", 0.2167, 0.8295, 0.3625], ["H", "2i", 0.263, 0.5152, 0.8762], ["H", "2i", 0.3375, 0.5958, 0.1839], ["H", "2i", 0.39, 0.3857, 0.64], ["H", "2i", 0.4335, 0.0819, 0.612], ["O", "2i", 0.3067, 0.7737, 0.9415], ["S", "2i", 0.4345, 0.7529, 0.672]], "relaxed_in": "r²SCAN+rVV10", "before_relaxation": {"source": "a measured one from the Crystallography Open Database", "space_group": "P-1", "cell": {"a": 7.87, "b": 8.584, "c": 9.808, "alpha": 82.03, "beta": 76.71, "gamma": 62.92}, "sites": [["C", "2i", 0.0232, 0.2536, 0.4246], ["C", "2i", 0.0685, 0.6694, 0.4324], ["C", "2i", 0.112, 0.7967, 0.3236], ["C", "2i", 0.1948, 0.7248, 0.1776], ["C", "2i", 0.2109, 0.0103, 0.0844], ["C", "2i", 0.235, 0.85, 0.0689], ["C", "2i", 0.2392, 0.2808, 0.9797], ["C", "2i", 0.2605, 0.1114, 0.9668], ["C", "2i", 0.2869, 0.3736, 0.865], ["C", "2i", 0.334, 0.0377, 0.8346], ["C", "2i", 0.357, 0.8626, 0.82], ["C", "2i", 0.3587, 0.3002, 0.7344], ["C", "2i", 0.3829, 0.1351, 0.7183], ["H", "2i", 0.01, 0.097, 0.6795], ["H", "2i", 0.015, 0.364, 0.603], ["H", "2i", 0.053, 0.329, 0.355], ["H", "2i", 0.054, 0.788, 0.611], ["H", "2i", 0.106, 0.693, 0.1454], ["H", "2i", 0.139, 0.152, 0.434], ["H", "2i", 0.165, 0.057, 0.17], ["H", "2i", 0.189, 0.566, 0.438], ["H", "2i", 0.196, 0.324, 0.065], ["H", "2i", 0.201, 0.828, 0.3513], ["H", "2i", 0.274, 0.49, 0.873], ["H", "2i", 0.316, 0.624, 0.1765], ["H", "2i", 0.395, 0.357, 0.659], ["H", "2i", 0.429, 0.085, 0.632], ["O", "2i", 0.3065, 0.7778, 0.9384], ["S", "2i", 0.4362, 0.7564, 0.6746]]}}, "measured": ["Measured at 290 K: a = 7.870 Å, b = 8.584 Å, c = 9.808 Å, α = 82.03°, β = 76.71° and γ = 62.92° (Acta Crystallographica E, 2007; COD 2215126). The relaxed volume is 7.8% smaller. In the measured cell, the relaxed fractional coordinates put every atom but H within 0.15 Å of its measured place, and every H within 0.32 Å. A measured place of H is often rough, above all where it was found with X-rays, which hardly see H and put it too near the atom that it is bonded to."], "notes_on_the_results": {"notes": ["DFT reaches this structure both by itself and after a learned potential has taken the relaxation's first steps. No distortion of lower symmetry was looked for, except any that an order of spins or orbitals brings, so the crystal may be unstable against one.", "Its volume ends 8% smaller than in the measured structure from which it began. The calculation leaves out thermal and zero-point expansion.", "The strongest bonds, judged by their lengths, form separate C₁₃H₁₄OS groups, and the shortest contact between those is H–H at 2.19 Å. Between atoms other than H it is C–C at 3.30 Å.", "No moments survive from a start with parallel spins.", "The band gap is indirect, from the zone-boundary point k = (0.5, 0, 0) to the zone-boundary point k = (0.5, 0.5, 0). The least direct gap lies at the zone-boundary point k = (0.5, 0.5, 0). Here k is in the reciprocal axes of the conventional cell."]}, "run_times": {"relaxation_and_ground_state": ["The learned potential PET-MAD, first guess at the structure, which DFT may not use (58 atoms): 33 s on 4 vCPUs (Intel Xeon).", "r²SCAN+rVV10 single point, 2 runs (58 atoms, 18 k-points, spin-polarised): 11 to 13 s each on 16 vCPUs (AMD EPYC).", "r²SCAN+rVV10 relaxation, 4 runs (58 atoms): from 8 s (18 k-points, 2 steps) to 26 s (80 k-points, 2 steps) on 16 vCPUs (AMD EPYC), summing to 72 s.", "r²SCAN+rVV10 single point with band energies, 3 runs (58 atoms, 18 k-points): from 9 s (bands at 15 k-points) to 50 s (bands at 94 k-points) on 16 vCPUs, summing to 71 s.", "Together these used 47 vCPU-minutes."]}}